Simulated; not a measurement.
{"formula": "Ag2SiF7", "space_group": "C2/c", "property": "effective masses", "method": {"name": "r²SCAN+rVV10 without spin–orbit coupling or phonons, as the bare bands' conductivity masses, averaged over each edge's carriers at 300 K", "program": "The DFT code and BoltzTraP2 26.3.1"}, "notes": ["A carrier's mass is the harmonic mean over directions.", "The distance to the next band is the least at one k-point, among the states within 0.1 eV of the edge.", "The moments are held in their order, which a real crystal may have lost at 300 K. Another order, even of nearly the same energy, can halve or double a heavy mass.", "Values are capped at 50 mₑ. A heavier mass is only rough, and the interpolation's noise can make it far too light.", "The remaining notes are on the crystal's structure and ground state.", "r²SCAN+rVV10 can choose the wrong magnetic order, or give one to a crystal that really has none."], "caution": "Some of these results are doubtful; see the notes after them.", "structure": {"cell": {"a": 11.412, "b": 7.179, "c": 7.616, "beta": 129.75}, "sites": [["Ag", "8f", 0.1943, 0.1586, 0.3079], ["Si", "4e", 0, 0.7374, 0.25], ["F", "4e", 0, 0.2461, 0.25], ["F", "8f", 0.1029, 0.086, 0.9497], ["F", "8f", 0.106, 0.4196, 0.956], ["F", "8f", 0.1215, 0.2493, 0.6954]], "relaxed_in": "r²SCAN+rVV10", "starting_structure": "a calculated one from the Alexandria database"}, "values": {"electron_mass_mₑ": 4.0, "electron_masses_by_direction_mₑ": {"at 15° from the normal to the bc plane": 2.2, "at 15° from c": 3.7, "along b": "over 50"}, "electron_density_of_states_mass_mₑ": 6.2, "effective_density_of_conduction_states_at_300_K_per_cm3": 3.8e+20, "distance_to_the_next_conduction_band_of_its_spin_eV": 0.0, "hole_mass_mₑ": 5.6, "hole_masses_by_direction_mₑ": {"at 20° from [101]": 2.8, "at 8° from [10−1]": 11, "along b": 12}, "hole_density_of_states_mass_mₑ": 8.6, "effective_density_of_valence_states_at_300_K_per_cm3": 6.3e+20, "distance_to_the_next_valence_band_of_its_spin_eV": 0.0}, "ground_state": {"method": "r²SCAN+rVV10", "program": "dft", "energy_above_hull_meV_per_atom": 74, "magnetic_order": "antiferromagnetic"}, "notes_on_the_results": {"notes": ["Electrons: 2.18 mₑ at 15° from the normal to the bc plane, 3.67 at 15° from c and 110 along b, with a harmonic mean of 4.05. Their density-of-states mass, with all bands and valleys, is 6.16 mₑ. At the edge's own wavevector, the next band of its spin lies 0.02 eV higher. Among the states within 0.1 eV of the edge, that vertical distance falls to zero.", "The gap of these bands, 0.41 eV, is well under HSE06's, 1.34, so their edges may be other states than the real ones, or have other shapes.", "The magnetic cell is twice as large as the crystal's primitive cell. That folds the bands, so the next band can be the same one, brought from another wavevector.", "The remaining notes are on the crystal's structure and ground state.", "The crystal's strongest bonds, judged by their lengths, formed layers before its relaxation, and now form a three-dimensional network.", "In r²SCAN+rVV10, a gap as narrow as this crystal's is often half the real one, or less."], "on_the_method": {"known_error": "We have no test on magnets or on bands as narrow as its electrons' and holes', whose masses depend strongly on the functional, and whose real carriers often hop as small polarons."}}, "run_times": {"this_property": ["r²SCAN+rVV10 single point with band energies, 9 runs (40 atoms, 192 k-points, spin-polarised): from 74 s (bands at 39 k-points) to 3.0 min (bands at 160 k-points) on 16 vCPUs (AMD EPYC), summing to 19 min.", "BoltzTraP2, band interpolation and Boltzmann transport (40 atoms, 16 bands, 534 irreducible k-points): 7 s on 4 vCPUs (AMD EPYC).", "Together these used 5.2 vCPU-hours."]}}